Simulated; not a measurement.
{"material": "amorphous Tb₀.₇P₀.₃O₁.₁N₀.₄₇ on GaN", "family": "amorphous insulators on GaN and silicon carbide", "design": {"channel": "GaN", "host": "Tb", "guest": "P", "share": 0.3, "nitrogen": 0.3}, "what": "one cell of amorphous Tb₀.₇P₀.₃O₁.₁N₀.₄₇", "formula": "Tb28N18O45P12", "method": "Quenched from the melt with the learned potential PET-MAD, which also gave the vibrations, and relaxed with its cell in r²SCAN (our DFT code). The gap with vibrations is from one snapshot, so its difference from the gap at rest is noisy. A gap is at Γ. It passes over one filled level for every 20 anions, and up to as many empty ones that are spread over fewer than ten atoms. The optical permittivity is from r²SCAN in VASP.", "check_against_measurements": {"summary": "Barriers for holes were compared with 18 photoemission values from three groups, mostly of simple oxides on GaN. A change of insulator within one group's values was 0.63 eV off, against 1.03 eV for predicting no change, but among the metal oxides alone it was hardly better than predicting no change. Barriers for electrons failed the same check (1.6 eV off, no better than no change), and oxynitrides, the interface's own dipole and the other properties are unchecked.", "properties": {"barrier for holes": {"bar": "missed, with an error in a change of 0.63 eV, where 0.5 was allowed and predicting no change gives 1.03", "least_change_taken_as_resolved": "0.65 eV"}}, "failed": {"barrier for electrons": "an error in a change of 1.63 eV, against a bar of 0.50 and 1.60 for predicting no change"}}, "known_limit": "Against 12 measured cases on GaN and SiC, ten of this method's conduction edges were within about 0.8 eV, as often high as low. MgO's was about 3 eV too low, and that of an oxide of Al and Ti 1.5 eV too high. So a change in the barrier for electrons between insulators was no better than predicting none. Where our DFT code holds a lanthanide's 4f shell in the core, it uses pslibrary's PAW files with an added f projector. That projector was set by agreement with VASP, so a repeat in VASP isn't wholly independent.", "caveats": ["The learned potential treated Tb as Y. DFT has Tb with its 4f shell in the core, so the edges leave out any 4f levels.", "By our own rule, a cell is partly crystallised if its cations' strongest Bragg peak is over half a perfect crystal's. Glassy ones have 0.15 to 0.4 of it, and some lie between.", "The hybrid's gaps of these glasses can miss those of real films by about 2 eV either way. Silica's is 9.9 eV against a measured 8.9 (Afanas'ev and Stesmans, 2000), and MgO's barriers on GaN are 2.3 eV for holes and 0.1 for electrons, against a measured 1.2 and 2.8 (Supardan and colleagues, 2019)."], "quench_ps": 14.1, "partly_crystallised": false, "density_g_cm3": 6.474, "optical_permittivity_zz": 3.792, "gap_ev": {"r2scan": 3.477, "hse06": 4.319, "dielectric_dependent_pbe0": 5.17, "dielectric_dependent_pbe0_with_vibrations": 5.01}, "cations": {"P": {"anions_around": 3.917, "median_bond_angstrom": 1.574}, "Tb": {"anions_around": 6.393, "median_bond_angstrom": 2.334}}, "largest_force_left_ev_angstrom": 0.029, "structure_from_learned_potential": {"lattice_angstrom": [[11.46, 0.0, 0.0], [0.0, 11.46, 0.0], [0.0, 0.0, 11.46]], "sites_fractional": [["N", 0.1401, 0.8723, 0.9824], ["N", 0.5831, 0.7658, 0.6341], ["O", 0.1216, 0.8662, 0.56], ["Tb", 0.5925, 0.7355, 0.8261], ["N", 0.2322, 0.0668, 0.5913], ["O", 0.1058, 0.2657, 0.835], ["P", 0.5244, 0.3445, 0.3015], ["O", 0.7956, 0.8677, 0.4871], ["O", 0.2355, 0.3182, 0.0583], ["Tb", 0.154, 0.7058, 0.8424], ["O", 0.2962, 0.5573, 0.2017], ["N", 0.0877, 0.0284, 0.4069], ["Tb", 0.8456, 0.0889, 0.1225], ["P", 0.1864, 0.0895, 0.3161], ["O", 0.4371, 0.1303, 0.563], ["P", 0.8623, 0.4265, 0.5547], ["O", 0.5935, 0.9324, 0.3538], ["P", 0.1387, 0.768, 0.4624], ["O", 0.4535, 0.3081, 0.196], ["P", 0.3504, 0.033, 0.5131], ["Tb", 0.4281, 0.4549, 0.7199], ["Tb", 0.9124, 0.5775, 0.3392], ["Tb", 0.8434, 0.7188, 0.9856], ["N", 0.4034, 0.908, 0.5208], ["N", 0.7752, 0.6761, 0.8129], ["Tb", 0.3841, 0.7525, 0.6332], ["O", 0.7408, 0.6577, 0.3265], ["N", 0.7882, 0.3313, 0.4789], ["Tb", 0.1429, 0.1468, 0.0303], ["O", 0.0335, 0.0454, 0.8784], ["Tb", 0.6071, 0.2435, 0.5389], ["O", 0.8403, 0.1906, 0.3076], ["Tb", 0.2653, 0.1856, 0.7618], ["O", 0.7715, 0.5536, 0.0643], ["Tb", 0.3417, 0.9111, 0.9713], ["N", 0.1845, 0.0311, 0.1898], ["N", 0.6747, 0.7863, 0.0922], ["Tb", 0.1932, 0.4283, 0.9057], ["P", 0.3322, 0.64, 0.0994], ["O", 0.256, 0.3438, 0.6373], ["P", 0.1061, 0.0178, 0.5457], ["Tb", 0.876, 0.0466, 0.4517], ["Tb", 0.7446, 0.848, 0.2891], ["Tb", 0.7212, 0.4853, 0.7681], ["O", 0.4613, 0.6234, 0.0719], ["Tb", 0.9434, 0.185, 0.7679], ["N", 0.9737, 0.701, 0.1703], ["O", 0.8959, 0.9586, 0.2611], ["Tb", 0.614, 0.9361, 0.5406], ["Tb", 0.1851, 0.3895, 0.2285], ["P", 0.0235, 0.9194, 0.9264], ["Tb", 0.626, 0.6082, 0.169], ["O", 0.7908, 0.1325, 0.8896], ["O", 0.5899, 0.2347, 0.901], ["O", 0.5947, 0.3761, 0.664], ["O", 0.809, 0.407, 0.2674], ["O", 0.305, 0.7666, 0.1346], ["N", 0.9978, 0.0637, 0.616], ["O", 0.0213, 0.7066, 0.4453], ["O", 0.4501, 0.3377, 0.4167], ["N", 0.1657, 0.2264, 0.3173], ["N", 0.6363, 0.268, 0.329], ["N", 0.3161, 0.1003, 0.9327], ["O", 0.4427, 0.5724, 0.5595], ["O", 0.6748, 0.0082, 0.0964], ["O", 0.1905, 0.8118, 0.3485], ["Tb", 0.146, 0.5097, 0.5956], ["N", 0.0191, 0.4803, 0.1871], ["O", 0.2297, 0.6808, 0.5141], ["Tb", 0.3738, 0.5601, 0.3839], ["Tb", 0.6227, 0.6341, 0.4955], ["O", 0.2592, 0.6034, 0.9927], ["O", 0.3569, 0.336, 0.8545], ["O", 0.4806, 0.9169, 0.1248], ["O", 0.9798, 0.4525, 0.4891], ["O", 0.249, 0.5507, 0.7587], ["O", 0.5506, 0.5552, 0.8189], ["O", 0.8889, 0.3654, 0.6734], ["O", 0.5475, 0.4786, 0.298], ["O", 0.9268, 0.9231, 0.0253], ["O", 0.7184, 0.0956, 0.5583], ["P", 0.7167, 0.2346, 0.9351], ["Tb", 0.4223, 0.2431, 0.0057], ["O", 0.9773, 0.8308, 0.8332], ["N", 0.3195, 0.0652, 0.3777], ["O", 0.0435, 0.6421, 0.692], ["N", 0.0245, 0.5752, 0.9701], ["Tb", 0.0713, 0.8753, 0.193], ["O", 0.7853, 0.3463, 0.8921], ["Tb", 0.2796, 0.2673, 0.4692], ["P", 0.6012, 0.9023, 0.0612], ["Tb", 0.8698, 0.3871, 0.0762], ["P", 0.7722, 0.3016, 0.343], ["N", 0.7951, 0.5492, 0.5733], ["O", 0.49, 0.7051, 0.3475], ["O", 0.3333, 0.7969, 0.8111], ["O", 0.2231, 0.4482, 0.4155], ["P", 0.0195, 0.5904, 0.1053], ["O", 0.9708, 0.2228, 0.0701], ["O", 0.7279, 0.2457, 0.0704], ["Tb", 0.4148, 0.8782, 0.306], ["Tb", 0.8832, 0.7296, 0.6622], ["O", 0.5592, 0.9023, 0.9313]]}, "structure_after_r2scan": {"lattice_angstrom": [[11.522, 0.181, 0.296], [0.181, 11.836, -0.423], [0.296, -0.423, 10.922]], "sites_fractional": [["N", 0.1344, 0.8536, 0.9887], ["N", 0.578, 0.7693, 0.6253], ["O", 0.1188, 0.865, 0.5593], ["Tb", 0.5889, 0.7518, 0.8246], ["N", 0.2218, 0.0568, 0.6021], ["O", 0.1143, 0.2568, 0.8574], ["P", 0.5421, 0.3438, 0.3168], ["O", 0.8001, 0.8729, 0.4803], ["O", 0.2348, 0.3362, 0.0783], ["Tb", 0.1576, 0.7, 0.8358], ["O", 0.2363, 0.5822, 0.2249], ["N", 0.0917, 0.0246, 0.4031], ["Tb", 0.836, 0.091, 0.1214], ["P", 0.1933, 0.0799, 0.3091], ["O", 0.4183, 0.1384, 0.5755], ["P", 0.8793, 0.4448, 0.5381], ["O", 0.5932, 0.9136, 0.351], ["P", 0.143, 0.7642, 0.454], ["O", 0.4664, 0.3021, 0.2147], ["P", 0.344, 0.0357, 0.5186], ["Tb", 0.437, 0.4849, 0.7432], ["Tb", 0.901, 0.5887, 0.3331], ["Tb", 0.8469, 0.7346, 0.9661], ["N", 0.4064, 0.918, 0.5232], ["N", 0.7741, 0.6876, 0.7946], ["Tb", 0.384, 0.7599, 0.6205], ["O", 0.7279, 0.659, 0.3027], ["N", 0.8026, 0.3354, 0.4943], ["Tb", 0.1502, 0.165, 0.0549], ["O", 0.0536, 0.0332, 0.8933], ["Tb", 0.6138, 0.256, 0.5602], ["O", 0.8591, 0.1951, 0.3078], ["Tb", 0.2783, 0.1872, 0.7605], ["O", 0.759, 0.5366, 0.0163], ["Tb", 0.3264, 0.924, 0.9887], ["N", 0.198, 0.0111, 0.1768], ["N", 0.6548, 0.781, 0.0728], ["Tb", 0.1856, 0.4271, 0.9138], ["P", 0.3157, 0.6233, 0.1177], ["O", 0.2235, 0.3236, 0.6341], ["P", 0.1025, 0.0107, 0.5492], ["Tb", 0.8728, 0.0505, 0.4583], ["Tb", 0.7519, 0.8452, 0.2739], ["Tb", 0.7313, 0.5002, 0.802], ["O", 0.4306, 0.5543, 0.1291], ["Tb", 0.9573, 0.1684, 0.8061], ["N", 0.9523, 0.7081, 0.1635], ["O", 0.8926, 0.9688, 0.2629], ["Tb", 0.6131, 0.9365, 0.5441], ["Tb", 0.1435, 0.3952, 0.2571], ["P", 0.0284, 0.913, 0.9308], ["Tb", 0.6141, 0.6083, 0.1468], ["O", 0.7839, 0.1082, 0.8986], ["O", 0.5909, 0.2251, 0.8834], ["O", 0.6082, 0.4041, 0.6825], ["O", 0.8142, 0.4018, 0.2704], ["O", 0.3364, 0.7507, 0.1317], ["N", 0.9893, 0.0541, 0.626], ["O", 0.0249, 0.713, 0.4308], ["O", 0.4677, 0.3437, 0.4418], ["N", 0.1694, 0.2135, 0.2974], ["N", 0.6524, 0.2659, 0.3403], ["N", 0.3199, 0.1116, 0.9444], ["O", 0.442, 0.5741, 0.5616], ["O", 0.6792, 0.9911, 0.1203], ["O", 0.1965, 0.8121, 0.3398], ["Tb", 0.1318, 0.4891, 0.5996], ["N", 0.005, 0.4873, 0.1571], ["O", 0.2316, 0.6796, 0.5006], ["Tb", 0.377, 0.5513, 0.3706], ["Tb", 0.6212, 0.6269, 0.4856], ["O", 0.2626, 0.5931, 0.995], ["O", 0.3623, 0.3442, 0.852], ["O", 0.4735, 0.9292, 0.127], ["O", 0.991, 0.4467, 0.4437], ["O", 0.2414, 0.5361, 0.7579], ["O", 0.5539, 0.5768, 0.8577], ["O", 0.9265, 0.4251, 0.6647], ["O", 0.5679, 0.4713, 0.3075], ["O", 0.9216, 0.9245, 0.0273], ["O", 0.7078, 0.0992, 0.5648], ["P", 0.7128, 0.2201, 0.9261], ["Tb", 0.421, 0.2574, 0.0121], ["O", 0.9813, 0.8337, 0.8253], ["N", 0.3202, 0.0639, 0.3773], ["O", 0.0504, 0.6512, 0.6769], ["N", 0.0217, 0.5889, 0.9445], ["Tb", 0.0637, 0.8769, 0.2032], ["O", 0.7938, 0.3113, 0.8679], ["Tb", 0.2948, 0.2638, 0.4576], ["P", 0.5962, 0.9063, 0.0614], ["Tb", 0.8597, 0.3816, 0.0665], ["P", 0.7855, 0.3027, 0.3507], ["N", 0.8131, 0.5656, 0.5325], ["O", 0.483, 0.6978, 0.3503], ["O", 0.3439, 0.7906, 0.8165], ["O", 0.2356, 0.4376, 0.4202], ["P", 0.005, 0.5988, 0.0873], ["O", 0.9577, 0.2169, 0.0467], ["O", 0.7125, 0.2505, 0.0673], ["Tb", 0.4132, 0.8646, 0.3063], ["Tb", 0.893, 0.7392, 0.6407], ["O", 0.5705, 0.9246, 0.9269]]}, "run_times": ["r²SCAN and HSE06 on the channel's crystal in our DFT code (4 atoms): 11 s on 16 vCPUs (Intel Xeon).", "melt, quench and vibrations of the glass with PET-MAD, 6 runs (103 atoms): 899 to 2,210 s each on 4 vCPUs (AMD EPYC, Intel Xeon).", "r²SCAN relaxation of the glass in our DFT code, 6 runs (103 atoms): 156 to 499 s each on 16 vCPUs (AMD EPYC, Intel Xeon).", "levels of the glass in our DFT code, once with HSE06 and twice with dielectric-dependent PBE0, 6 runs (103 atoms): 194 to 266 s each on 16 vCPUs (AMD EPYC).", "melt and quench of the insulator on the channel with PET-MAD, 10 runs (286 atoms): 1,397 to 1,764 s each on 16 vCPUs (AMD EPYC).", "r²SCAN relaxation of the stack in our DFT code, 10 runs (376 atoms): 423 to 1,496 s each on 16 vCPUs (AMD EPYC, Intel Xeon)."]}